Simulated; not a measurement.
{"formula": "BaZnF6", "space_group": "R-3m", "property": "lattice thermal conductivity", "of": {"temperature_K": 300}, "method": {"name": "harmonic phonons by finite displacements in r²SCAN", "program": "Our DFT code for the forces and phonopy 4.13 for the interpolation, with our own scripts for the force constants and sums", "known_error": "In our tests of r²SCAN, 11 of 136 crystals with a measured structure had an imaginary mode, and in 7 crystals whose lowest mode was at 20i to 73i cm⁻¹, VASP's lay within 9 cm⁻¹ of it."}, "notes": ["The modes are counted in a larger cell than the crystal's primitive one, and each wave holds several of the crystal's own. So Γ, the zone's boundary and a wave that doubles the cell are here the larger cell's, and no frequency counts as the crystal's value at one of those.", "The remaining notes are on the crystal's structure and ground state.", "r²SCAN can choose the wrong magnetic order, or give one to a crystal that really has none."], "caution": "Some of these results are doubtful; see the notes after them.", "structure": {"cell": {"a": 7.424, "c": 7.057}, "sites": [["Ba", "3a", 0, 0, 0], ["Zn", "3b", 0, 0, 0.5], ["F", "18h", 0.1156, 0.8844, 0.6612]], "relaxed_in": "r²SCAN", "starting_structure": "a calculated one from the Alexandria database"}, "values": {"conductivity_W_per_m_K": null}, "ground_state": {"method": "r²SCAN", "program": "our DFT code", "energy_above_hull_meV_per_atom": 75, "magnetic_order": "antiferromagnetic"}, "notes_on_the_results": {"notes": ["No conductivity was calculated, since the Boltzmann equation needs every phonon to be real.", "There are imaginary modes at 1 of the 4 wavevectors that were calculated. The lowest calculated mode is 46i cm⁻¹ at Γ. It has 100% of its kinetic energy on F, and moves the atoms mostly perpendicular to c. F moves furthest. So the crystal would distort at 0 K, unless zero-point motion prevents it. Heat can make such a structure stable, which harmonic phonons can't show.", "The remaining notes are on the crystal's structure and ground state.", "The crystal's relaxation began in space group C2/m with 8 atoms in the primitive cell, and ended within 0.03 Å of the higher symmetry of space group R-3m.", "In r²SCAN, a gap as narrow as this crystal's is often half the real one, or less."]}, "run_times": {"this_property": ["Our DFT code, r²SCAN single point, 51 runs (spin-polarised): from 26 s (32 atoms, 200 k-points) to 2.6 min (64 atoms, 100 k-points) on 16 vCPUs, summing to 83 min.", "Our DFT code, PBEsol single point (32 atoms, 25 k-points, spin-polarised): 20 s on 4 vCPUs (AMD EPYC).", "Our DFT code, PBEsol single point (32 atoms, 245 k-points, spin-polarised): 24 s on 16 vCPUs (AMD EPYC).", "Our DFT code, PBEsol relaxation (32 atoms, 108 k-points, spin-polarised, 6 steps): 17 s on 16 vCPUs (AMD EPYC).", "Our DFT code, PBEsol single point with band energies (32 atoms, 245 k-points, bands at 90 k-points, spin-polarised): 49 s on 16 vCPUs (AMD EPYC).", "phonopy, phonon spectrum and thermal properties from given force constants (16 atoms): 2 s on 4 vCPUs (AMD EPYC).", "phonopy, phonon density of states from given force constants (16 atoms): 2 s on 4 vCPUs (AMD EPYC).", "Together these used 23 vCPU-hours."]}}